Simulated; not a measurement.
{"formula": "La2MgRhO6", "space_group": "P2_1/c", "property": "shifts of the vibrations at Γ with pressure", "method": {"name": "harmonic modes at Γ, from force constants by displacements in r²SCAN, in cells with 1% less and more volume, with the shape and atoms relaxed, in the same magnetic order", "program": "The DFT code, with our own scripts for the modes and their slopes", "known_error": "We haven't tested a magnet's slopes against measurement, but in 14 insulators without moments, half of 62 measured slopes, all under 10 cm⁻¹ per GPa, were met within 0.4."}, "notes": ["A Grüneisen parameter is −d ln ν/d ln V, and a slope is that times the frequency over the bulk modulus, both at zero pressure and 0 K.", "In our tests, two codes' Grüneisen parameters differed by up to 0.15 for lines above 170 cm⁻¹, and mostly by up to 0.4 for those from 90 to 150, and none under 90 was compared. For a line near 90 cm⁻¹ that pressure softens fast, they were −5.9 and −4.4.", "Polar modes are taken at their transverse frequencies.", "In our tests on 20 non-magnetic metals in r²SCAN, 1.5 times the k-points along each axis changed the highest line's Grüneisen parameter by 3% or less in 18, and by 10 and 14% in the other two.", "The cell's angles change too, so the axes' changes needn't add up to the volume's.", "The k-points can move a metal's low modes far: in our tests a denser mesh raised one by half in one metal, and made a large imaginary one real in another.", "The remaining notes are on the crystal's structure and ground state.", "r²SCAN can choose the wrong magnetic order, or give one to a crystal that really has none."], "caution": "The crystal's structure or ground state is in some doubt; see the notes after the results.", "values": {"highest_mode_slope_cm-1_per_GPa": 7.1, "highest_mode_gruneisen_parameter": 1.64, "least_gruneisen_parameter_of_modes_from_50_cm-1": -1.62, "modes": [{"frequency_cm-1": 79, "symmetry": "Au", "allowed_in": "infrared", "gruneisen_parameter": 1.4, "slope_cm-1_per_GPa": 0.7, "kinetic_energy_and_motion": "La 89%"}, {"frequency_cm-1": 87, "symmetry": "Ag", "allowed_in": "Raman", "gruneisen_parameter": -0.6, "slope_cm-1_per_GPa": -0.3, "kinetic_energy_and_motion": "La 91%"}, {"frequency_cm-1": 96, "symmetry": "Bg", "allowed_in": "Raman", "gruneisen_parameter": 1.1, "slope_cm-1_per_GPa": 0.7, "kinetic_energy_and_motion": "La 97%"}, {"frequency_cm-1": 120, "symmetry": "Au", "allowed_in": "infrared", "gruneisen_parameter": 1.8, "slope_cm-1_per_GPa": 1.4, "kinetic_energy_and_motion": "La 82%"}, {"frequency_cm-1": 124, "symmetry": "Bu", "allowed_in": "infrared", "gruneisen_parameter": 1.1, "slope_cm-1_per_GPa": 0.9, "kinetic_energy_and_motion": "La 84%"}, {"frequency_cm-1": 126, "symmetry": "Ag", "allowed_in": "Raman", "gruneisen_parameter": 1.7, "slope_cm-1_per_GPa": 1.4, "kinetic_energy_and_motion": "La 78%, O 22%"}, {"frequency_cm-1": 137, "symmetry": "Ag", "allowed_in": "Raman", "gruneisen_parameter": 1.8, "slope_cm-1_per_GPa": 1.6, "kinetic_energy_and_motion": "La 95%"}, {"frequency_cm-1": 142, "symmetry": "Bg", "allowed_in": "Raman", "gruneisen_parameter": 0.9, "slope_cm-1_per_GPa": 0.8, "kinetic_energy_and_motion": "La 97%"}, {"frequency_cm-1": 149, "symmetry": "Bg", "allowed_in": "Raman", "gruneisen_parameter": 0.6, "slope_cm-1_per_GPa": 0.5, "kinetic_energy_and_motion": "La 92%"}, {"frequency_cm-1": 149, "symmetry": "Bu", "allowed_in": "infrared", "gruneisen_parameter": 2.0, "slope_cm-1_per_GPa": 1.9, "kinetic_energy_and_motion": "La 41%, Rh 30%, O 28%"}, {"frequency_cm-1": 157, "symmetry": "Au", "allowed_in": "infrared", "gruneisen_parameter": 1.1, "slope_cm-1_per_GPa": 1.1, "kinetic_energy_and_motion": "Rh 41%, O 28%, La 27%"}, {"frequency_cm-1": 158, "symmetry": "Bg", "allowed_in": "Raman", "gruneisen_parameter": -1.2, "slope_cm-1_per_GPa": -1.3, "kinetic_energy_and_motion": "O 100%"}, {"frequency_cm-1": 159, "symmetry": "Bu", "allowed_in": "infrared", "gruneisen_parameter": 1.4, "slope_cm-1_per_GPa": 1.4, "kinetic_energy_and_motion": "Rh 40%, La 35%, O 20%"}, {"frequency_cm-1": 166, "symmetry": "Au", "allowed_in": "infrared", "gruneisen_parameter": 1.0, "slope_cm-1_per_GPa": 1.1, "kinetic_energy_and_motion": "La 36%, Rh 32%, O 23%"}, {"frequency_cm-1": 166, "symmetry": "Bu", "allowed_in": "infrared", "gruneisen_parameter": 1.2, "slope_cm-1_per_GPa": 1.3, "kinetic_energy_and_motion": "Rh 45%, O 28%, La 19%"}, {"frequency_cm-1": 186, "symmetry": "Bg", "allowed_in": "Raman", "gruneisen_parameter": -1.62, "slope_cm-1_per_GPa": -1.9, "kinetic_energy_and_motion": "O 100%"}, {"frequency_cm-1": 187, "symmetry": "Ag", "allowed_in": "Raman", "gruneisen_parameter": 0.1, "slope_cm-1_per_GPa": 0.1, "kinetic_energy_and_motion": "O 70%, La 30%"}, {"frequency_cm-1": 194, "symmetry": "Au", "allowed_in": "infrared", "gruneisen_parameter": 0.77, "slope_cm-1_per_GPa": 1.0, "kinetic_energy_and_motion": "Rh 78%, O 17%"}, {"frequency_cm-1": 249, "symmetry": "Ag", "allowed_in": "Raman", "gruneisen_parameter": -0.13, "slope_cm-1_per_GPa": -0.2, "kinetic_energy_and_motion": "O 99%"}, {"frequency_cm-1": 275, "symmetry": "Ag", "allowed_in": "Raman", "gruneisen_parameter": 0.44, "slope_cm-1_per_GPa": 0.8, "kinetic_energy_and_motion": "O 98%"}, {"frequency_cm-1": 275, "symmetry": "Au", "allowed_in": "infrared", "gruneisen_parameter": 1.07, "slope_cm-1_per_GPa": 1.9, "kinetic_energy_and_motion": "O 91%"}, {"frequency_cm-1": 286, "symmetry": "Bu", "allowed_in": "infrared", "gruneisen_parameter": 0.77, "slope_cm-1_per_GPa": 1.4, "kinetic_energy_and_motion": "O 78%, Mg 19%"}, {"frequency_cm-1": 290, "symmetry": "Au", "allowed_in": "infrared", "gruneisen_parameter": 0.8, "slope_cm-1_per_GPa": 1.5, "kinetic_energy_and_motion": "O 92%"}, {"frequency_cm-1": 297, "symmetry": "Ag", "allowed_in": "Raman", "gruneisen_parameter": 0.66, "slope_cm-1_per_GPa": 1.3, "kinetic_energy_and_motion": "O 98%"}, {"frequency_cm-1": 303, "symmetry": "Bu", "allowed_in": "infrared", "gruneisen_parameter": 0.85, "slope_cm-1_per_GPa": 1.6, "kinetic_energy_and_motion": "O 91%"}, {"frequency_cm-1": 305, "symmetry": "Au", "allowed_in": "infrared", "gruneisen_parameter": 1.73, "slope_cm-1_per_GPa": 3.4, "kinetic_energy_and_motion": "Mg 53%, O 41%"}, {"frequency_cm-1": 306, "symmetry": "Bg", "allowed_in": "Raman", "gruneisen_parameter": 1.33, "slope_cm-1_per_GPa": 2.6, "kinetic_energy_and_motion": "O 93%"}, {"frequency_cm-1": 328, "symmetry": "Bu", "allowed_in": "infrared", "gruneisen_parameter": 0.63, "slope_cm-1_per_GPa": 1.3, "kinetic_energy_and_motion": "O 66%, Rh 23%"}, {"frequency_cm-1": 339, "symmetry": "Au", "allowed_in": "infrared", "gruneisen_parameter": 1.44, "slope_cm-1_per_GPa": 3.1, "kinetic_energy_and_motion": "Mg 49%, O 42%"}, {"frequency_cm-1": 343, "symmetry": "Bg", "allowed_in": "Raman", "gruneisen_parameter": 0.64, "slope_cm-1_per_GPa": 1.4, "kinetic_energy_and_motion": "O 96%"}, {"frequency_cm-1": 345, "symmetry": "Bu", "allowed_in": "infrared", "gruneisen_parameter": 2.2, "slope_cm-1_per_GPa": 4.9, "kinetic_energy_and_motion": "Mg 74%; stretches Mg–O"}, {"frequency_cm-1": 348, "symmetry": "Au", "allowed_in": "infrared", "gruneisen_parameter": 0.99, "slope_cm-1_per_GPa": 2.2, "kinetic_energy_and_motion": "O 54%, Rh 29%, Mg 16%"}, {"frequency_cm-1": 356, "symmetry": "Bu", "allowed_in": "infrared", "gruneisen_parameter": 1.66, "slope_cm-1_per_GPa": 3.8, "kinetic_energy_and_motion": "Mg 62%, O 23%"}, {"frequency_cm-1": 364, "symmetry": "Au", "allowed_in": "infrared", "gruneisen_parameter": 1.38, "slope_cm-1_per_GPa": 3.2, "kinetic_energy_and_motion": "Mg 69%, O 30%"}, {"frequency_cm-1": 378, "symmetry": "Bg", "allowed_in": "Raman", "gruneisen_parameter": 0.27, "slope_cm-1_per_GPa": 0.7, "kinetic_energy_and_motion": "O 99%"}, {"frequency_cm-1": 379, "symmetry": "Au", "allowed_in": "infrared", "gruneisen_parameter": 1.55, "slope_cm-1_per_GPa": 3.8, "kinetic_energy_and_motion": "O 67%, Mg 24%"}, {"frequency_cm-1": 380, "symmetry": "Ag", "allowed_in": "Raman", "gruneisen_parameter": 0.83, "slope_cm-1_per_GPa": 2.0, "kinetic_energy_and_motion": "O 100%"}, {"frequency_cm-1": 386, "symmetry": "Bu", "allowed_in": "infrared", "gruneisen_parameter": 1.06, "slope_cm-1_per_GPa": 2.6, "kinetic_energy_and_motion": "O 72%, Mg 16%"}, {"frequency_cm-1": 396, "symmetry": "Bu", "allowed_in": "infrared", "gruneisen_parameter": 1.69, "slope_cm-1_per_GPa": 4.3, "kinetic_energy_and_motion": "Mg 71%; stretches Mg–O"}, {"frequency_cm-1": 399, "symmetry": "Ag", "allowed_in": "Raman", "gruneisen_parameter": 0.85, "slope_cm-1_per_GPa": 2.2, "kinetic_energy_and_motion": "O 100%"}, {"frequency_cm-1": 404, "symmetry": "Bu", "allowed_in": "infrared", "gruneisen_parameter": 1.03, "slope_cm-1_per_GPa": 2.7, "kinetic_energy_and_motion": "O 68%, Rh 18%"}, {"frequency_cm-1": 412, "symmetry": "Au", "allowed_in": "infrared", "gruneisen_parameter": 1.4, "slope_cm-1_per_GPa": 3.7, "kinetic_energy_and_motion": "O 57%, Mg 26%, Rh 16%"}, {"frequency_cm-1": 425, "symmetry": "Bu", "allowed_in": "infrared", "gruneisen_parameter": 0.54, "slope_cm-1_per_GPa": 1.5, "kinetic_energy_and_motion": "O 92%"}, {"frequency_cm-1": 453, "symmetry": "Bg", "allowed_in": "Raman", "gruneisen_parameter": 0.8, "slope_cm-1_per_GPa": 2.3, "kinetic_energy_and_motion": "O 100%"}, {"frequency_cm-1": 468, "symmetry": "Au", "allowed_in": "infrared", "gruneisen_parameter": 1.61, "slope_cm-1_per_GPa": 4.8, "kinetic_energy_and_motion": "O 72%, Mg 27%; stretches Mg–O"}, {"frequency_cm-1": 524, "symmetry": "Ag", "allowed_in": "Raman", "gruneisen_parameter": 1.44, "slope_cm-1_per_GPa": 4.9, "kinetic_energy_and_motion": "O 100%; stretches Rh–O and Mg–O"}, {"frequency_cm-1": 539, "symmetry": "Ag", "allowed_in": "Raman", "gruneisen_parameter": 2.12, "slope_cm-1_per_GPa": 7.4, "kinetic_energy_and_motion": "O 100%; stretches Rh–O and Mg–O"}, {"frequency_cm-1": 551, "symmetry": "Bg", "allowed_in": "Raman", "gruneisen_parameter": 1.91, "slope_cm-1_per_GPa": 6.8, "kinetic_energy_and_motion": "O 100%; stretches Rh–O"}, {"frequency_cm-1": 560, "symmetry": "Bu", "allowed_in": "infrared", "gruneisen_parameter": 2.31, "slope_cm-1_per_GPa": 8.3, "kinetic_energy_and_motion": "O 86%; stretches Rh–O"}, {"frequency_cm-1": 561, "symmetry": "Bg", "allowed_in": "Raman", "gruneisen_parameter": 1.37, "slope_cm-1_per_GPa": 4.9, "kinetic_energy_and_motion": "O 100%; stretches Rh–O"}, {"frequency_cm-1": 563, "symmetry": "Au", "allowed_in": "infrared", "gruneisen_parameter": 2.31, "slope_cm-1_per_GPa": 8.4, "kinetic_energy_and_motion": "O 86%; stretches Rh–O"}, {"frequency_cm-1": 574, "symmetry": "Bu", "allowed_in": "infrared", "gruneisen_parameter": 2.32, "slope_cm-1_per_GPa": 8.6, "kinetic_energy_and_motion": "O 87%; stretches Rh–O and Mg–O"}, {"frequency_cm-1": 574, "symmetry": "Au", "allowed_in": "infrared", "gruneisen_parameter": 2.26, "slope_cm-1_per_GPa": 8.4, "kinetic_energy_and_motion": "O 85%; stretches Rh–O"}, {"frequency_cm-1": 588, "symmetry": "Bu", "allowed_in": "infrared", "gruneisen_parameter": 2.14, "slope_cm-1_per_GPa": 8.1, "kinetic_energy_and_motion": "O 88%; stretches Rh–O and Mg–O"}, {"frequency_cm-1": 606, "symmetry": "Au", "allowed_in": "infrared", "gruneisen_parameter": 1.64, "slope_cm-1_per_GPa": 6.4, "kinetic_energy_and_motion": "O 86%; stretches Rh–O"}, {"frequency_cm-1": 643, "symmetry": "Bg", "allowed_in": "Raman", "gruneisen_parameter": 1.75, "slope_cm-1_per_GPa": 7.2, "kinetic_energy_and_motion": "O 99%; stretches Rh–O and Mg–O"}, {"frequency_cm-1": 676, "symmetry": "Ag", "allowed_in": "Raman", "gruneisen_parameter": 1.64, "slope_cm-1_per_GPa": 7.1, "kinetic_energy_and_motion": "O 100%; stretches Rh–O and Mg–O"}], "bulk_modulus_GPa": 155, "percent_change_of_axes_for_1_percent_of_volume": {"a": 0.22, "b": 0.48, "c": 0.29}}, "structure": {"cell": {"a": 5.583, "b": 5.622, "c": 9.594, "beta": 125.21}, "sites": [["La", "4e", 0.2393, 0.0389, 0.7487], ["Mg", "2a", 0, 0, 0], ["Rh", "2d", 0.5, 0, 0.5], ["O", "4e", 0.1672, 0.2113, 0.4549], ["O", "4e", 0.2532, 0.7176, 0.459], ["O", "4e", 0.3319, 0.0162, 0.2538]], "relaxed_in": "r²SCAN", "starting_structure": "a measured one from the Crystallography Open Database"}, "ground_state": {"method": "r²SCAN", "program": "dft", "energy_above_hull_meV_per_atom": 0, "magnetic_order": "ferromagnetic", "kind_of_order_is_decided_in_this_method": false}, "notes_on_the_results": {"notes": ["A separate calculation of its harmonic spectrum, by frozen waves, found no imaginary mode at its own wavevectors.", "The remaining notes are on the crystal's structure and ground state.", "The magnetic order is undecided, since the lowest states are too close to rank with confidence.", "The gap depends on the order: in r²SCAN and on the same k-points, another state, with opposed spins and no net moment, has a gap of 0.28 eV.", "Without a U, the gap in r²SCAN of a compound with moments on an open d shell can be several times too narrow.", "The ground state leaves out spin–orbit coupling, which is strong on Rh, and can change or remove the moments, and with them the order and any gap."]}, "run_times": {"this_property": ["r²SCAN relaxation in a fixed cell, 9 runs (20 atoms, 350 k-points, spin-polarised): from 45 s (1 step) to 2.4 min (6 steps) on 16 vCPUs (AMD EPYC), summing to 11 min.", "r²SCAN finite-difference Γ-point phonons with their ground state, 3 runs (20 atoms, 350 k-points, spin-polarised): 54 to 81 min each on 16 vCPUs, summing to 3.5 h.", "Together these used 59 vCPU-hours."]}}